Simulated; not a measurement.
{"formula": "Rb2MnNp3S8", "space_group": "R3m", "property": "magnetic ordering temperature, exchange couplings and magnons", "method": {"name": "r²SCAN linear response, with a classical Monte Carlo", "program": "The DFT code and UppASD 6.0.2", "known_error": "On insulators it came within a fifth of the measured ordering temperature for 10 of 16 in our first test, but within a quarter for only 3 of 11 in a second, where it gave 0.5 to 5 times the measured one."}, "notes": ["These values belong to the calculated collinear order, which may well not be the real one, and another order would have others.", "The spins are turned slightly, with all the electrons free to relax, and the energy is mapped on E = −Σ J e·e over pairs of unit vectors, so a positive J favours parallel spins.", "The response is on a k-mesh of 36 points, with 292 empty bands and a smearing of 0.05 eV.", "The Curie–Weiss temperature is much rougher than an ordering temperature, and can have the wrong sign where couplings compete.", "For Cr, Mn, Fe and Ni, r²SCAN's couplings are about 1.1 to 1.7 times too strong (judging by Alaei et al., arXiv:2504.15764). Classical spins order too low, which partly hides that in the temperature.", "The remaining notes are on the crystal's structure and ground state.", "A partly filled 5f shell has several states in r²SCAN, and a calculation can end in one that is up to 0.1 eV per atom above the lowest, with another gap and another ranking of the magnetic orders.", "The ground state's moments on neptunium are the spins alone, without the orbital moments that spin–orbit coupling brings. The real moments on neptunium, and their order, may be quite different, or they may vanish.", "r²SCAN puts the filled 5f levels of neptunium too high and the empty ones too low, so the real gap may be much wider than r²SCAN's.", "r²SCAN+rVV10 can choose the wrong magnetic order, or give one to a crystal that really has none."], "caution": "Some of these results are doubtful; see the notes after them.", "values": {"neel_temperature_K": null}, "structure": {"cell": {"a": 7.903, "c": 24.299}, "sites": [["Rb", "3a", 0, 0, 0], ["Rb", "3a", 0, 0, 0.3498], ["Mn", "3a", 0, 0, 0.5084], ["Np", "9b", 0.165, 0.835, 0.8323], ["S", "3a", 0, 0, 0.2231], ["S", "3a", 0, 0, 0.771], ["S", "9b", 0.1671, 0.8329, 0.5593], ["S", "9b", 0.1676, 0.8324, 0.1087]], "relaxed_in": "r²SCAN+rVV10", "starting_structure": "a calculated one from the Alexandria database"}, "ground_state": {"method": "r²SCAN+rVV10", "program": "dft", "energy_above_hull_meV_per_atom": 78, "magnetic_order": "antiferromagnetic"}, "notes_on_the_results": {"notes": ["Because of the f moments of Np, none of the figures below is given as a value.", "In this calculation it is an insulator. Its spins are Mn 4.89 and Np 2.98 μB, with what they induce around them. Spin–orbit coupling is left out, and the functional describes the f moments of Np badly, so what follows may be far from the truth.", "The chief couplings in meV, each with the first atom's number of such neighbours and how their spins lie: Np–Np +6.01 (2 at 3.91 Å, 67% opposed), +6.14 (2 at 3.99 Å, parallel), −0.26 (4 at 7.90 Å, 67% opposed), −0.17 (2 at 7.90 Å, 67% opposed); Mn–Np +0.55 (2 at 3.96 Å, parallel), −0.18 (4 at 3.96 Å, opposed), +0.46 (2 at 6.83 Å, parallel), +0.31 (1 at 6.83 Å, parallel); Mn–Mn −0.79 (6 at 7.90 Å, 67% opposed). They are chosen by strength, number and nearness, and the strongest left out is Mn–Np +0.29 (3 at 6.87 Å, 67% opposed).", "All of one atom's couplings add up to: Mn +4.34, Np +9.63 meV. In such a sum each counts as positive where it favours this order. The model fades them out between 7 and 14 Å, and each sum is of the faded ones, though the chief couplings are given whole. Pairs that the crystal's symmetry relates have different couplings in this order, which no Heisenberg model on a rigid lattice would give. The couplings are therefore averaged, and then add up to: Mn +2.34, Np +9.05 meV. In the model, parallel spins lie 4.9 meV per spin below this order, with the structure held.", "Cooled in UppASD, the model ends in a spiral or canted state, 5.3 meV per spin below this order. That gain is 58.8% of the cooled state's energy. In that state the Np–Np pairs at 3.91 Å that are opposed in this order have a mean cosine of +1.00, and the Np–Np pairs at 7.90 Å that are opposed in this order have a mean cosine of +1.00. That is for the averaged couplings. With those that were calculated, a small turn lowers this order's energy markedly, so a canted state or another order may lie lower.", "In a classical Monte Carlo (UppASD) the cooled state orders at 28 K, against 88 K in mean field. That state isn't the collinear order that was calculated. Couplings from small turns may not hold so far from the calculated order, so they suggest only that turning some spins would lower it. In one direction its order has next to no stiffness, since its layers or chains are hardly coupled or since couplings cancel, and a lone layer or chain of such spins never quite orders. So the Monte Carlo's figure is only an estimate: the temperature at which the order spreads across the finite sample that was simulated, or across one of its layers. Whether and where the real crystal orders would depend on its anisotropy and on quantum fluctuations, which are left out. The Curie–Weiss temperature is +44 K for these classical spins.", "In our tests this response put near neighbours' couplings up to about 4 meV too far in favour of the order that it started from. With couplings as weak as these, that can decide whether the order is stable, and raise its temperature and its magnons' energies and speeds.", "With the same couplings, quantum spins that all had one S would have mean-field and Curie–Weiss temperatures (S + 1)/S times as large as these classical ones. But the model's moments differ in size, and if the real spins do too, no such factor holds.", "The remaining notes are on the crystal's structure and ground state.", "In its magnetic order, a distortion shifts atoms by up to 0.01 Å, which is averaged out in the structure that is given."]}, "run_times": {"this_property": ["r²SCAN single point (28 atoms, 18 k-points, spin-polarised, light settings): 3.7 min on 16 vCPUs (Intel Xeon).", "r²SCAN single point with exchange couplings (28 atoms, 36 k-points, spin-polarised): 33 min on 32 vCPUs (Intel Xeon).", "UppASD, classical Heisenberg Monte Carlo temperature scan with the model's ground state (8 spins and 402 couplings per cell, supercells of some thousands of spins): 89 s on 16 vCPUs (AMD EPYC).", "Together these used 19 vCPU-hours."]}}